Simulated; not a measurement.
{"formula": "MgVP2O7", "space_group": "C2", "property": "lattice thermal conductivity", "of": {"temperature_K": 300}, "method": {"name": "harmonic phonons by finite displacements in r²SCAN+U", "program": "Our DFT code for the forces and phonopy 4.13 for the interpolation, with our own scripts for the force constants and sums", "known_error": "In our tests of r²SCAN, 11 of 136 crystals with a measured structure had an imaginary mode, and in 7 crystals whose lowest mode was at 20i to 73i cm⁻¹, VASP's lay within 9 cm⁻¹ of it."}, "notes": ["Wavevectors q are in the reciprocal axes of the conventional cell. After ≡ comes the shortest equivalent one.", "The remaining notes are on the crystal's structure and ground state.", "In our tests on oxides, the gap in r²SCAN with a U missed measured ones by 0.5 eV on average, and was about as often too wide as too narrow.", "r²SCAN+U can choose the wrong magnetic order, or give one to a crystal that really has none."], "caution": "The crystal's structure or ground state is in some doubt; see the notes after the results.", "values": {"conductivity_W_per_m_K": null}, "structure": {"cell": {"a": 6.501, "b": 8.413, "c": 4.5, "beta": 102.06}, "sites": [["Mg", "2a", 0, 0, 0], ["V", "2a", 0, 0.3747, 0], ["P", "4c", 0.2202, 0.6866, 0.4085], ["O", "2b", 0, 0.6782, 0.5], ["O", "4c", 0.1249, 0.1854, 0.2869], ["O", "4c", 0.223, 0.8391, 0.2255], ["O", "4c", 0.2371, 0.5378, 0.2231]], "relaxed_in": "r²SCAN+U (U = 1 eV on V)", "starting_structure": "a calculated one from the Open Quantum Materials Database"}, "ground_state": {"method": "r²SCAN+U", "program": "our DFT code", "energy_above_hull_meV_per_atom": 19, "magnetic_order": "antiferromagnetic"}, "notes_on_the_results": {"notes": ["No conductivity was calculated, since the Boltzmann equation needs every phonon to be real.", "There are imaginary modes at 1 of the 6 wavevectors that were calculated. The lowest calculated mode is 25i cm⁻¹ at q = (1, 0, 1/2) ≡ (0, 1, 1/2). It has 78% of its kinetic energy on O. O moves furthest. So the crystal would probably distort at 0 K, unless zero-point motion prevents it. Heat can make such a structure stable, which harmonic phonons can't show.", "The remaining notes are on the crystal's structure and ground state.", "Another structure of this formula, one from the Materials Project in space group P2_1/c, lies 10 meV per atom below the crystal."]}, "run_times": {"this_property": ["Our DFT code, r²SCAN+U single point, 155 runs (spin-polarised): from 7 s (22 atoms, 4×4×4 k-mesh) to 58 s (44 atoms, 32 k-points) on 16 vCPUs, summing to 65 min.", "Our DFT code, PBEsol+U single point (22 atoms, 36 k-points, spin-polarised): 16 s on 4 vCPUs (Intel Xeon).", "Our DFT code, PBEsol+U single point (22 atoms, 144 k-points, spin-polarised): 23 s on 16 vCPUs (Intel Xeon).", "Our DFT code, PBEsol+U relaxation (22 atoms, 36 k-points, spin-polarised, 7 steps): 17 s on 16 vCPUs (Intel Xeon).", "Our DFT code, PBEsol+U single point with band energies, 2 runs (22 atoms, 144 k-points, spin-polarised): 21 s (bands at 21 k-points) and 37 s (bands at 107 k-points) on 16 vCPUs (Intel Xeon).", "Our DFT code, PBEsol+U DFPT permittivity and Born charges with their ground state (22 atoms, 75 k-points, further k-points of its own for the field's response, spin-polarised): 22 s on 16 vCPUs (AMD EPYC).", "phonopy, phonon spectrum and thermal properties from given force constants (11 atoms): 5 s on 4 vCPUs (AMD EPYC).", "phonopy, phonon density of states from given force constants (11 atoms): 3 s on 4 vCPUs (AMD EPYC).", "Together these used 18 vCPU-hours."]}}